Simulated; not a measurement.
{"formula": "VPd3Au12", "space_group": "P4/mmm", "property": "electric field gradients and quadrupole couplings", "method": {"name": "r²SCAN", "program": "our DFT code", "known_error": "These runs use our DFT code's usual PAW data, as the ground state did."}, "notes": ["The gradients are for atoms at rest. Vzz is the tensor's principal value of largest size. A coupling is the size of eQVzz/h, for the isotope's tabulated quadrupole moment Q (Stone, IAEA, INDC(NDS)-0833, 2021). A site's number counts its element's sites in the structure's order.", "Spin–orbit coupling is left out, which can move the gradients at and beside Au. In our tests it moved some heavy elements' by next to nothing, and Bi's in Bi₂Se₃ by over half.", "The gradients are those of the magnetic state, whose order, uneven filling of the orbitals or slight distortion can give a site a gradient or an asymmetry that the structure's symmetry forbids. Where it makes a site's atoms differ, the largest is given. An NQR line leaves out the hyperfine field of that order, which would split it.", "The remaining notes are on the crystal's structure and ground state.", "r²SCAN can give a metal moments that are too large, or that the real one lacks, and can choose the wrong order."], "caution": "Some of these results are doubtful; see the notes after them.", "values": {"sites": {"V": {"Vzz_1e21_V_per_m2": null}, "Pd1": {"Vzz_1e21_V_per_m2": null}, "Pd2": {"Vzz_1e21_V_per_m2": 0.44, "asymmetry": 0.0, "isotope": "105Pd", "quadrupole_coupling_size_MHz": 7.02, "highest_NQR_line_MHz": 2.11}, "Au1": {"Vzz_1e21_V_per_m2": -4.21, "asymmetry": 0.0, "Vzz_axis": "along c", "isotope": "197Au", "quadrupole_coupling_size_MHz": 55.7, "highest_NQR_line_MHz": 27.8}, "Au2": {"Vzz_1e21_V_per_m2": 3.34, "asymmetry": 0.0, "Vzz_axis": "along c", "isotope": "197Au", "quadrupole_coupling_size_MHz": 44.2, "highest_NQR_line_MHz": 22.1}, "Au3": {"Vzz_1e21_V_per_m2": 3.57, "asymmetry": 0.0, "Vzz_axis": "along c", "isotope": "197Au", "quadrupole_coupling_size_MHz": 47.2, "highest_NQR_line_MHz": 23.6}, "Au4": {"Vzz_1e21_V_per_m2": 2.12, "asymmetry": 0.15, "Vzz_axis": "at right angles to c", "isotope": "197Au", "quadrupole_coupling_size_MHz": 28.0, "highest_NQR_line_MHz": 14.1}, "Au5": {"Vzz_1e21_V_per_m2": 2.72, "asymmetry": 0.17, "Vzz_axis": "at right angles to c", "isotope": "197Au", "quadrupole_coupling_size_MHz": 36.0, "highest_NQR_line_MHz": 18.1}}}, "structure": {"cell": {"a": 4.085, "c": 16.179}, "sites": [["V", "1a", 0, 0, 0], ["Pd", "1b", 0, 0, 0.5], ["Pd", "2g", 0, 0, 0.2506], ["Au", "1c", 0.5, 0.5, 0], ["Au", "1d", 0.5, 0.5, 0.5], ["Au", "2h", 0.5, 0.5, 0.2508], ["Au", "4i", 0, 0.5, 0.1245], ["Au", "4i", 0, 0.5, 0.3754]], "relaxed_in": "r²SCAN", "starting_structure": "a calculated one from the Alexandria database"}, "ground_state": {"method": "r²SCAN", "program": "our DFT code", "energy_above_hull_meV_per_atom": 28, "magnetic_order": "antiferromagnetic"}, "notes_on_the_results": {"notes": ["In 10²¹ V/m², Vzz comes out as +1.57 (asymmetry 0.00) at V and −0.17 (asymmetry 0.00) at Pd1. That isn't given as a value, since it changes much with the k-points.", "At Au1, a coarser mesh of k-points changes the gradient by 8%.", "At Au4, a coarser mesh of k-points changes the gradient by 6%.", "At Au5, a coarser mesh of k-points changes the gradient by 8%.", "By Löwdin's projections in our DFT code, Au1's d orbitals hold 9.71 electrons, and dxy + dx²−y² − (dxz + dyz)/2 − dz² is −0.01, with z along the axis of Vzz; Au2's d orbitals hold 9.75 electrons, and dxy + dx²−y² − (dxz + dyz)/2 − dz² is +0.01, with z along the axis of Vzz; Au3's d orbitals hold 9.75 electrons, and dxy + dx²−y² − (dxz + dyz)/2 − dz² is +0.01, with z along the axis of Vzz. These counts move charge from anions to cations, so they compare only between sites with like neighbours, and to about 0.03 electron. A positive imbalance makes Vzz more positive, but uneven p orbitals, which aren't counted, often outweigh it.", "The gradient at Pd2 is what is left of large parts that cancel. In our repeats of gradients over 0.3 × 10²¹ V/m² that passed our other checks, our DFT code's and VASP's sizes differed by over a quarter at 3 of 36 sites of Pd.", "The gradient at Au1, Au2, Au3, Au4 and Au5 is less sure than the known error says. Those of linear gold(I) were 11 to 38% too small, and those of square-planar gold(III) up to 1.9 mm/s off, most of all where the measured one is near zero.", "At Pd2, a coarser mesh of k-points may change the gradient by up to a quarter, or by 0.04 × 10²¹ V/m² where it is small."]}, "run_times": {"this_property": ["Our DFT code, r²SCAN single point with electric field gradients (32 atoms, 196 k-points, spin-polarised): 4.2 min on 16 vCPUs (Intel Xeon).", "Our DFT code, r²SCAN single point with electric field gradients on a coarser k-mesh as a check (32 atoms, 100 k-points, spin-polarised): 99 s on 16 vCPUs (Intel Xeon).", "Our DFT code, r²SCAN single point (32 atoms, 294 k-points, spin-polarised): 6.0 min on 16 vCPUs (Intel Xeon).", "Together these used 3.2 vCPU-hours."]}}